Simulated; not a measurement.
{"formula": "AgZn2InS4", "space_group": "I-42m", "property": "surface energy and band edges", "of": {"face": "(1 1 0)", "terminations": ["Zn2S2, with AgInS2 at 1.98 Å beneath it as cut", "AgInS2, with Zn2S2 at 1.98 Å beneath it as cut"]}, "method": {"name": "r²SCAN on a slab, with HSE06 for the band edges that are marked so", "program": "dft", "known_error": "In our tests on ten faces, ionisation energies were on average 0.4 eV off in HSE06 and 0.8 in r²SCAN, and up to 1.1 and 1.7 too low (MgO), and seven faces' affinities 0.3 and 0.4 eV off on average, and up to 0.9 and 1.2; the surface energy is untested."}, "notes": ["The band edges are the crystal's own, and leave out the face's states in the gap, which either side may hold.", "The cut breaks 4.5 Zn–S (2.35 Å), 2.3 Ag–S (2.53 Å) and 2.3 In–S (2.47 Å) bonds per nm², for the two new faces together.", "The slab's two sides differ, so its energy and stress are their means, and any pair of numbers is in the order of the terminations.", "The slab is bare and stoichiometric. A learned potential (PET-OMat) chose its cut and starting positions, from which r²SCAN relaxed it, with its middle held. A reconstruction may have been missed.", "The remaining notes are on the crystal's structure and ground state.", "r²SCAN puts Cu's and Ag's filled d levels too high, so such a compound's gap is typically 0.6 to 1.1 eV too narrow, and can close."], "structure": {"cell": {"a": 5.588, "c": 11.236}, "sites": [["Ag", "2a", 0, 0, 0], ["Zn", "4d", 0, 0.5, 0.25], ["In", "2b", 0, 0, 0.5], ["S", "8i", 0.2455, 0.2455, 0.3637]], "relaxed_in": "r²SCAN", "starting_structure": "a calculated one, made by putting other elements into a structure from the Materials Project or the Crystallography Open Database and relaxing it with the learned potential PET-OMat", "slab": {"atoms": 40, "thickness_A": 19.8, "surface_cell": {"a": 6.87, "b": 6.87, "gamma": 109.8}}}, "values": {"mean_surface_energy_J_per_m2": 0.48, "ionisation_energy_eV": [6.23, 5.92], "electron_affinity_eV": [4.71, 4.4], "ionisation_energy_hse06_eV": [6.68, 6.36], "electron_affinity_hse06_eV": [4.5, 4.18], "filled_surface_states_above_valence_top_eV": 0.25, "mean_tensile_surface_stress_averaged_over_directions_N_per_m": 0.3, "outer_atoms_move_out_from_slab_middle_A": [{"S": {"least": 0.06, "greatest": 0.39}, "Zn": -0.47}, {"Ag": -0.49, "In": -0.49, "S": 0.08}]}, "ground_state": {"method": "r²SCAN", "program": "dft", "energy_above_hull_meV_per_atom": 18, "magnetic_order": "none"}, "run_times": {"this_property": ["The learned potential PET-OMat, first guess at the structure, which DFT may not use (8 atoms): 10 s on 4 vCPUs (AMD EPYC).", "The learned potential PET-OMat, screening and relaxations of candidate slabs, 3 runs (at most 128 atoms): from 49 s (1 face) to 6.4 min (13 faces) on 16 vCPUs (AMD EPYC), summing to 8.8 min.", "r²SCAN single point, 4 runs (cell with vacuum): from 16 s (40 atoms, 9 k-points) to 54 s (64 atoms, 8 k-points) on 16 vCPUs (AMD EPYC), summing to 1.9 min.", "r²SCAN single point, 9 runs: from 10 s (8 atoms, 63 k-points) to 54 s (32 atoms, 16 k-points, cell with vacuum) on 4 vCPUs (AMD EPYC), summing to 4.3 min.", "r²SCAN relaxation in a fixed cell, 6 runs (cell with vacuum): from 9 s (24 atoms, 9 k-points, 4 steps) to 43 s (64 atoms, 6 k-points, 4 steps) on 16 vCPUs (AMD EPYC), summing to 2.4 min.", "r²SCAN single point with band energies, 3 runs (cell with vacuum): from 33 s (40 atoms, 9 k-points, bands at 13 k-points) to 2.1 min (64 atoms, 8 k-points, bands at 18 k-points) on 16 vCPUs (AMD EPYC), summing to 3.5 min.", "r²SCAN single point with band energies (8 atoms, 75 k-points, bands at 1 k-point): 9 s on 4 vCPUs (AMD EPYC).", "HSE06 single point (8 atoms, 75 k-points): 9 s on 16 vCPUs (AMD EPYC).", "HSE06 single point, 3 runs (cell with vacuum): from 2.5 min (24 atoms, 4 k-points) to 26 min (48 atoms, 3 k-points) on 16 vCPUs (AMD EPYC), summing to 31 min.", "Together these used 13 vCPU-hours.", "These runs were for 3 cuts of its faces together."]}}